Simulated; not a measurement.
{"formula": "La4SiPBr2", "space_group": "P2/m", "property": "Bader charges", "method": {"name": "r²SCAN+rVV10, with Bader's analysis of the density", "program": "our DFT code", "known_error": "In our tests on over 100 crystals, our DFT code's and VASP's mean charges of an element differed by 0.01 e in the median, and by about 0.3 e at most, in perchlorates, where our DFT code's match a calculation with all the electrons."}, "notes": ["A Bader charge is not an oxidation state: in a salt it's usually smaller, and in an alloy it also counts how the atoms share the space.", "Our own script averages the atoms' charges, and gives any maximum of the density on a bond between two like atoms of a non-metal or metalloid to those atoms.", "Electrons between the atoms, as in an electride, count as an atom's unless the density has a maximum there."], "values": {"mean_charges_e": {"La": 1.44, "Si": -2.01, "P": -1.94, "Br": -0.91}, "mean_basin_volumes_Å3": {"La": 24.9, "Si": 34.7, "P": 31.9, "Br": 34.3}}, "structure": {"cell": {"a": 7.432, "b": 4.305, "c": 7.751, "beta": 108.8}, "sites": [["La", "2m", 0.2651, 0, 0.7879], ["La", "2n", 0.2416, 0.5, 0.2157], ["Si", "1a", 0, 0, 0], ["P", "1e", 0.5, 0.5, 0], ["Br", "1f", 0, 0.5, 0.5], ["Br", "1g", 0.5, 0, 0.5]], "relaxed_in": "r²SCAN+rVV10", "starting_structure": "a calculated one from the Alexandria database"}, "ground_state": {"method": "r²SCAN+rVV10", "program": "our DFT code", "energy_above_hull_meV_per_atom": 0, "magnetic_order": "none"}, "run_times": {"this_property": ["Our DFT code, r²SCAN+rVV10 single point with Bader charges (8 atoms, 384 k-points): 15 s on 16 vCPUs (Intel Xeon)."]}}